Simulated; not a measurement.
{"formula": "BaMg2Ga2N4", "space_group": "Cm", "property": "phonon spectrum", "method": {"name": "harmonic phonons by finite displacements in r²SCAN", "program": "The DFT code for the forces and phonopy 4.13 for the interpolation, with our own scripts for the force constants and sums", "known_error": "In our tests of r²SCAN on insulators without moments, the highest optical frequency at Γ, without any longitudinal shift, was typically 1.3% from the measured one (91 crystals) and the entropy at 298 K 1.2% (62), with nine in ten within about 6 and 4%, but one soft polar mode was 30% too low."}, "notes": ["The force constants are from frozen waves at 6 distinct wavevectors, on a superlattice that is at least 6 Å across.", "The LO–TO splitting is from Born charges and ε∞ found by perturbation theory with r²SCAN.", "The optical frequencies at Γ are without the shift of the longitudinal modes.", "On a superlattice under 10 Å across the displacements may be off by 5% or more, since it has few of the long waves on which they rest.", "The sums over the modes are given whether or not the crystal survives to each temperature, and leave out anharmonicity and thermal expansion.", "An instability between the calculated wavevectors could be missed, as could a weak one to a uniform strain.", "The Debye temperature is that of a Debye spectrum with the same mean frequency, and can lie far from the usual one, which rests on the sound waves.", "The dispersion's lines are in the reciprocal axes of the conventional cell, and run from Γ up to the wave that doubles the primitive cell. A point with * is interpolated, which is least sure for the lowest branches, and can make a real mode imaginary. At ζ = 0 the longitudinal modes have their shift for that direction. On a superlattice under 10 Å across, a low mode with * can be off by half or more, as one was in our test of HfVGe.", "Wavevectors q are in the reciprocal axes of the conventional cell.", "The remaining notes are on the crystal's structure and ground state.", "The gap in r²SCAN is typically 20 to 30% too narrow, by our tests."], "structure": {"cell": {"a": 11.835, "b": 3.412, "c": 8.397, "beta": 134.81}, "sites": [["Ba", "2a", 0, 0, 0], ["Mg", "2a", 0.1766, 0, 0.5504], ["Mg", "2a", 0.636, 0, 0.8142], ["Ga", "2a", 0.3692, 0, 0.1799], ["Ga", "2a", 0.813, 0, 0.4547], ["N", "2a", 0.2498, 0, 0.8574], ["N", "2a", 0.3962, 0, 0.6272], ["N", "2a", 0.5958, 0, 0.3595], ["N", "2a", 0.7859, 0, 0.1969]], "relaxed_in": "r²SCAN", "starting_structure": "a calculated one, made by putting other elements into a structure from the Materials Project or the Crystallography Open Database and relaxing it with the learned potential PET-OMat"}, "values": {"has_imaginary_modes": false, "highest_frequency_cm-1": 704, "optical_frequencies_at_gamma_cm-1": [90, 116, 120, 169, 178, 210, 235, 237, 258, 281, 292, 311, 380, 434, 460, 460, 490, 501, 540, 555, 568, 576, 622, 686], "highest_longitudinal_frequency_at_gamma_cm-1": 696, "frequencies_at_zone_boundary_cm-1": {"q = (0, 0, 1/2)": [66, 76, 111, 113, 119, 142, 155, 173, 201, 225, 245, 259, 267, 282, 340, 385, 435, 458, 474, 488, 503, 540, 568, 586, 606, 666, 704], "q = (1, 0, 1/2)": [66, 74, 110, 122, 126, 134, 154, 176, 203, 224, 234, 259, 274, 278, 336, 394, 416, 460, 479, 501, 523, 540, 568, 573, 609, 666, 698], "q = (1, 0, 0)": [70, 100, 103, 105, 132, 136, 153, 182, 219, 223, 232, 267, 267, 306, 321, 366, 392, 459, 473, 502, 511, 540, 568, 568, 614, 677, 696], "q = (1/2, 1/2, 0)": [82, 89, 130, 153, 164, 183, 205, 218, 220, 236, 296, 306, 335, 338, 365, 384, 398, 445, 474, 534, 535, 541, 559, 597, 617, 626, 651], "q = (1/2, 1/2, 1/2)": [84, 87, 129, 154, 174, 182, 196, 200, 230, 245, 282, 315, 340, 349, 354, 378, 397, 449, 471, 526, 534, 556, 563, 594, 606, 634, 649]}, "dispersion_cm-1": {"(ζ, 0, 0)": {"ζ = 0": [0, 0, 0, 90, 119, 128, 169, 178, 210, 237, 256, 257, 282, 297, 315, 408, 437, 460, 463, 501, 507, 540, 568, 576, 616, 677, 695], "ζ = 1/2*": [61, 65, 98, 104, 116, 147, 152, 178, 208, 228, 246, 263, 266, 292, 323, 397, 410, 460, 475, 501, 510, 540, 568, 576, 608, 679, 695], "ζ = 1": [70, 100, 103, 105, 132, 136, 153, 182, 219, 223, 232, 267, 267, 306, 321, 366, 392, 459, 473, 502, 511, 540, 568, 568, 614, 677, 696]}, "(0, ζ, 0)": {"ζ = 0": [0, 0, 0, 105, 116, 120, 169, 178, 210, 235, 242, 258, 281, 292, 311, 380, 434, 460, 485, 490, 527, 551, 555, 576, 622, 682, 686], "ζ = 1/2*": [86, 90, 130, 151, 178, 189, 201, 209, 229, 238, 274, 307, 333, 346, 365, 385, 393, 448, 471, 523, 532, 553, 562, 595, 619, 626, 649], "ζ = 1": [70, 100, 103, 105, 132, 136, 153, 182, 219, 223, 232, 267, 267, 306, 321, 366, 392, 459, 473, 502, 511, 540, 568, 568, 614, 677, 696]}, "(0, 0, ζ)": {"ζ = 0": [0, 0, 0, 90, 119, 131, 169, 178, 212, 237, 249, 257, 282, 299, 315, 399, 443, 460, 479, 494, 501, 540, 568, 571, 614, 685, 690], "ζ = 1/4*": [50, 54, 83, 95, 117, 133, 159, 184, 203, 230, 248, 263, 272, 290, 328, 393, 438, 459, 478, 489, 502, 540, 568, 579, 611, 672, 700], "ζ = 1/2": [66, 76, 111, 113, 119, 142, 155, 173, 201, 225, 245, 259, 267, 282, 340, 385, 435, 458, 474, 488, 503, 540, 568, 586, 606, 666, 704]}}, "density_of_states": {"bin_width_cm-1": 40, "percent_of_modes": [0, 3, 9, 8, 8, 9, 6, 6, 7, 6, 3, 6, 4, 8, 7, 5, 5, 2]}, "mean_frequency_cm-1": 350, "mean_frequency_by_element_cm-1": {"Ba": 105, "Mg": 337, "Ga": 220, "N": 482}, "debye_temperature_of_the_mean_frequency_K": 671, "widest_gap_cm-1": 0, "zero_point_energy_meV_per_atom": 65.0, "vibrational_free_energy_meV_per_atom": {"50 K": 65, "100 K": 63, "200 K": 54, "298 K": 38, "600 K": -49, "1000 K": -220}, "vibrational_entropy_J_per_K_mol_atoms": {"50 K": 1.2, "100 K": 4.7, "200 K": 12.7, "298 K": 19.6, "600 K": 34.6, "1000 K": 46.8}, "isochoric_heat_capacity_J_per_K_mol_atoms": {"50 K": 2.9, "100 K": 7.8, "200 K": 15.2, "298 K": 19.2, "600 K": 23.2, "1000 K": 24.3}, "isochoric_specific_heat_at_298_K_J_per_g_K": 0.454, "mean_on_site_force_constant_N_per_m": {"Ba": 105, "Mg": 188, "Ga": 246, "N": 209}, "rms_displacement_along_one_axis_at_298_K_Å": {"Ba": 0.081, "Mg": 0.074, "Ga": 0.064, "N": 0.072}, "rms_displacement_along_one_axis_at_0_K_Å": {"Ba": 0.036, "Mg": 0.05, "Ga": 0.036, "N": 0.054}, "rms_displacement_by_axis_at_298_K_Å": {"Ba": {"a": 0.081, "b": 0.077, "c": 0.082}, "Mg": {"a": 0.074, "b": 0.068, "c": 0.079}, "Ga": {"a": 0.065, "b": 0.063, "c": 0.062}, "N": {"a": 0.073, "b": 0.068, "c": 0.074}}}, "ground_state": {"method": "r²SCAN", "program": "dft", "energy_above_hull_meV_per_atom": 0, "magnetic_order": "none"}, "notes_on_the_results": {"notes": ["The zone's boundary is listed only where a wave doubles the cell. The softest mode there has 93% of its kinetic energy on Ba, and moves the atoms mostly along b. Ba moves furthest.", "The spectrum has no gap wider than 6 cm⁻¹."]}, "run_times": {"this_property": ["r²SCAN single point, 37 runs (9 atoms, 192 k-points): 15 to 24 s each on 4 vCPUs (AMD EPYC), summing to 12 min.", "r²SCAN single point, 108 runs (18 atoms, 96 k-points): 9 to 22 s each on 16 vCPUs, summing to 22 min.", "r²SCAN DFPT permittivity and Born charges with their ground state (9 atoms, 144 k-points, further k-points of its own for the field's response): 25 s on 16 vCPUs (AMD EPYC).", "phonopy, phonon spectrum and thermal properties from given force constants (9 atoms): 4 s on 4 vCPUs (AMD EPYC).", "phonopy, phonon density of states from given force constants (9 atoms): 3 s on 4 vCPUs (AMD EPYC).", "phonopy, phonon dispersion from given force constants (9 atoms): 2 s on 4 vCPUs (AMD EPYC).", "Together these used 6.9 vCPU-hours."]}}